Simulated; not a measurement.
{"formula": "Pd2ZnIn", "space_group": "P4/mmm", "property": "electric field gradients and quadrupole couplings", "method": {"name": "r²SCAN", "program": "our DFT code", "known_error": "In our tests on 74 crystals, 83 quadrupole couplings of various elements lay typically 10% from the measured ones, and within 25% four times in five, though small ones can be far off."}, "notes": ["The gradients are for atoms at rest. Vzz is the tensor's principal value of largest size. A coupling is the size of eQVzz/h, for the isotope's tabulated quadrupole moment Q (Stone, IAEA, INDC(NDS)-0833, 2021).", "Spin–orbit coupling is left out, which can move the gradients at and beside In. In our tests it moved some heavy elements' by next to nothing, and Bi's in Bi₂Se₃ by over half.", "The gradient at Pd is what is left of large parts that cancel. In our repeats of gradients over 0.3 × 10²¹ V/m² that passed our other checks, our DFT code's and VASP's sizes differed by over a quarter at 3 of 36 sites of Pd and 12 of 55 of Pt."], "caution": "Some of these results are doubtful; see the notes after them.", "values": {"sites": {"Pd": {"Vzz_1e21_V_per_m2": 1.35, "asymmetry": 0.0, "isotope": "105Pd", "quadrupole_coupling_size_MHz": 21.5, "highest_NQR_line_MHz": 6.46}, "Zn": {"Vzz_1e21_V_per_m2": 0.16, "asymmetry": 0.0, "isotope": "67Zn", "quadrupole_coupling_size_MHz": 0.462, "highest_NQR_line_MHz": 0.139}, "In": {"Vzz_1e21_V_per_m2": -4.17, "asymmetry": 0.0, "Vzz_axis": "along c", "isotope": "115In", "quadrupole_coupling_size_MHz": 77.8, "highest_NQR_line_MHz": 13.0}}}, "structure": {"cell": {"a": 3.065, "c": 6.676}, "sites": [["Pd", "2g", 0, 0, 0.2274], ["Zn", "1c", 0.5, 0.5, 0], ["In", "1d", 0.5, 0.5, 0.5]], "relaxed_in": "r²SCAN", "starting_structure": "a calculated one from the Alexandria database"}, "ground_state": {"method": "r²SCAN", "program": "our DFT code", "energy_above_hull_meV_per_atom": 30, "magnetic_order": "none"}, "notes_on_the_results": {"notes": ["By Löwdin's projections, In's p orbital along the axis of Vzz holds 0.91 electrons, and the two across it 0.72 each on average. These counts move charge from anions to cations, so they compare only between sites with like neighbours, and to about 0.03 electron. In our tests an imbalance of under 0.2 electron followed the gradient poorly.", "At Pd and Zn, a coarser mesh of k-points may change the gradient by up to a quarter, or by 0.04 × 10²¹ V/m² where it is small."]}, "run_times": {"this_property": ["Our DFT code, r²SCAN single point with electric field gradients (4 atoms, 15,552 k-points): 12 s on 16 vCPUs (AMD EPYC).", "Our DFT code, r²SCAN single point with electric field gradients (4 atoms, 6,144 k-points): 38 s on 4 vCPUs (Intel Xeon).", "Our DFT code, r²SCAN single point (4 atoms, 3,388 k-points): 31 s on 4 vCPUs (Intel Xeon).", "Together these used 7.8 vCPU-minutes."]}}